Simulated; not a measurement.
{"formula": "Li2AgRhCl6", "space_group": "R3", "property": "refractive index and optical absorption", "method": {"name": "r²SCAN by independent particles, moved to HSE06's gap, without excitons, local fields, phonons or spin–orbit coupling", "program": "dft", "known_error": "In our tests on 54 crystals with direct gaps over 1.2 eV, it missed the refractive index measured below the gap by 3% on average, while Abbe numbers were about a quarter too high, and absorption near the edge was often only half the measured."}, "notes": ["If this gap lies between the filled and the empty d levels of Rh, excitations within that shell can absorb light far below it.", "The onsets share the error of HSE06's gap. In our tests on 13 compounds of Ru, Rh or Os without moments, to which it gave under 2.3 eV, HSE06's gap was always wider than the measured one, by 0.35 eV on average.", "Coordinates of k are in the reciprocal axes of the conventional cell.", "The remaining notes are on the crystal's structure and ground state.", "r²SCAN puts Cu's and Ag's filled d levels too high, so such a compound's gap is typically 1 to 2 eV too narrow, and can close."], "values": {"refractive_index_at_long_wavelengths": 2.09, "electronic_permittivity": 4.39, "refractive_index_at_589_nm": 2.23, "refractive_index_at_589_nm_by_polarisation": {"across c": 2.22, "along c": 2.26}, "birefringence_at_long_wavelengths": 0.03, "birefringence_at_589_nm": 0.043, "abbe_number": 8.4, "onset_of_direct_absorption_at_1_per_μm_eV": 3.01, "onset_above_band_gap_eV": 0.05, "onset_of_direct_absorption_at_10_per_μm_eV": 3.28, "direct_absorption_at_589_nm_per_μm": 0, "efficiency_of_an_ideal_solar_cell_0.5_μm_thick_by_direct_absorption_percent": 4.4}, "structure": {"cell": {"a": 6.321, "c": 17.457}, "sites": [["Li", "3a", 0, 0, 0], ["Li", "3a", 0, 0, 0.4828], ["Ag", "3a", 0, 0, 0.1881], ["Rh", "3a", 0, 0, 0.6744], ["Cl", "9b", 0.0116, 0.3181, 0.7503], ["Cl", "9b", 0.0181, 0.7126, 0.5933]], "relaxed_in": "r²SCAN", "starting_structure": "a calculated one from the Alexandria database"}, "ground_state": {"method": "r²SCAN", "program": "dft", "energy_above_hull_meV_per_atom": 23, "magnetic_order": "none"}, "notes_on_the_results": {"notes": ["Every transition is moved up by 1.23 eV, which makes the least direct gap 3.00 eV, as in HSE06. The band gap in HSE06 is 2.96 eV, and without phonons nothing is absorbed between the two.", "The transition across r²SCAN's least direct gap, at a point near k = (0.43, −0.33, 0.97), is weak: its Kane energy 2|p|²/m is 0.03 eV, as a mean over polarisations (0.05 across c and 0.01 along c). No transition at that point up to 3.0 eV higher has a mean Kane energy of 1 eV.", "The polarisations' onsets lie close together: their spread, from where one reaches 1 per μm to where all do, is 0.06 eV.", "Up to 10 eV, the mean ε₂, smoothed by 0.1 eV, has peaks of 6.4 at 3.4 eV, 3.2 at 5.4 eV and 3.2 at 7.1 eV.", "Sunlight (AM1.5G) offers 2.1 mA/cm² above the band gap of 2.96 eV, of which a film 500 nm thick on a mirror, with no reflection at its front, absorbs 1.8. With only the radiative loss of a perfect absorber with that gap, a film's efficiency would be 4.4%."]}, "run_times": {"this_property": ["HSE06 single point with band energies (10 atoms, 4×4×4 k-mesh, bands at 3 k-points): 24 s on 16 vCPUs (Intel Xeon).", "r²SCAN single point with independent-particle optics (10 atoms, 98 k-points, 87 bands, k·p interpolation between the k-points): 53 s on 4 vCPUs (Intel Xeon).", "r²SCAN single point with independent-particle optics (10 atoms, 98 k-points, 1 k-point for the optics, 22 empty bands): 23 s on 4 vCPUs (Intel Xeon).", "Together these used 11 vCPU-minutes."]}}